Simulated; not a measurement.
{"formula": "HfTi2Sn", "space_group": "P4/mmm", "property": "altermagnetism and spin splitting", "method": {"name": "r²SCAN", "program": "dft", "known_error": "Its classing of a given order agreed with a second analysis for all 137 antiferromagnets in our tests, so it is as sure as the calculated order and structure."}, "notes": ["The values leave out spin–orbit coupling.", "The remaining notes are on the crystal's structure and ground state.", "r²SCAN can give a metal moments that are too large, or that the real one lacks, and can choose the wrong order."], "structure": {"cell": {"a": 4.427, "c": 3.928}, "sites": [["Hf", "1a", 0, 0, 0], ["Ti", "2e", 0, 0.5, 0.5], ["Sn", "1c", 0.5, 0.5, 0]], "relaxed_in": "r²SCAN", "starting_structure": "a calculated one from the Alexandria database"}, "values": {"is_altermagnet": false, "largest_spin_moment_within_a_sphere_μB": 0.83, "best_other_order_less_best_altermagnet_meV_per_magnetic_atom": -57}, "ground_state": {"method": "r²SCAN", "program": "dft", "energy_above_hull_meV_per_atom": 41, "magnetic_order": "antiferromagnetic"}, "notes_on_the_results": {"notes": ["In the calculated order, spins are opposed in all of the Ti–Ti pairs at 3.13 Å and in all at 3.93 Å. The real crystal's pattern can be another.", "It isn't an altermagnet, since a translation takes one spin's atoms to the other's, which makes the two spins' bands the same at every k-point. Of the orders that were searched, the best altermagnet lies 57 meV per Ti higher. That compares the best order of each sort on the structure and k-points of the search's rougher runs, and so leaves out what each gains by relaxing.", "The remaining notes are on the crystal's structure and ground state.", "Another structure of this formula, one from Alexandria in space group Cmcm, lies 30 meV per atom below the crystal."]}}